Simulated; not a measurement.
{"material": "amorphous Ta₈₇Ba₁₃ oxide", "family": "optical oxide films and glasses", "design": {"base": "Ta", "second": "Ba", "second_percent": 13, "third": null, "third_percent": 0, "fourth": null, "fourth_percent": 0}, "nominal_atomic_percent": {"Ba": 3.93, "O": 69.74, "Ta": 26.32}, "method": "One cell of this glass, which learned potentials quenched from the melt and DFT then relaxed. One cell's values scatter about the glass's. Springs kept the hot anions from pairing. So fast a quench leaves more disorder than a real glass has, and the composition may really crystallise or unmix. VASP then calculated the cells in r²SCAN+rVV10 at one k-point, without spin. A cell counts as relaxed if no force is over 0.15 eV/Å. A learned potential proposes how the ions follow a strain or a field, and directions in which it slides are pinned. That can leave one cell's modulus a fifth too high. The moduli are Voigt's averages, an upper bound. Neighbours are counted within 1.32 times the cation's usual distance to its three nearest anions, and their means are over the cations. The mean bond length averages each kind of bond's median. The formation energy is from the elements' crystals and molecules, whose runs had their own cutoff and k-meshes, with no correction. The electrons' responses are plain r²SCAN's. The spectrum is of independent electrons on a finer mesh, with the empty bands raised by HSE06's shift. Tauc's line is fitted where α is 30,000 to 200,000 per cm, and no gap is given where it ends well below the cells' lowest transitions. The index is at 633 nm, from ε∞ in a finite field, with that spectrum's dispersion.", "check_against_measurements": {"summary": "Against measurements on dense films and bulk glasses of oxides and oxynitrides, this method's mean error, and its root-mean-square error in a change, were: density 1% low and 5% (45 cases); Young's modulus 18% low and 21% (29 cases); index 1% high and 3% (34 cases); dielectric constant κ 3% low and 37% (76 cases); Tauc gap 13% low and 23% (31 cases, and 1 with no value). Over amorphous materials of all sorts, they were 1% high and 2% for 50 bond lengths, and 1% high and 13% for 53 coordination numbers. No formation energy or thermal conductivity was compared.", "properties": {"density": {"bar": "met", "least_change_taken_as_resolved": "12%"}, "Young's modulus": {"bar": "missed, with an error in a change of 21% (23% among films), against a bar of 11% and 64% for predicting no change", "least_change_taken_as_resolved": "26%"}, "refractive index": {"bar": "missed, with an error in a change of 4.1% among films, against a bar of 3.5% and 19% for predicting no change", "least_change_taken_as_resolved": "7%"}, "dielectric constant κ": {"bar": "missed, with an error in a change of 37% (45% among films), against a bar of 15% and 90% for predicting no change", "least_change_taken_as_resolved": "57%"}, "Tauc gap": {"bar": "missed, with an error in a change of 23%, against a bar of 9% and 39% for predicting no change", "least_change_taken_as_resolved": "26%"}, "mean bond length": {"bar": "missed, with an error in a change of 2.7% among films, against a bar of 2% and 22% for predicting no change", "least_change_taken_as_resolved": "4%"}, "mean coordination number": {"bar": "missed, with an error in a change of 13% (15% among films), against a bar of 10% and 69% for predicting no change", "least_change_taken_as_resolved": "17%"}}}, "atoms_in_the_cell": {"Ba": 4, "O": 69, "Ta": 26}, "density_g_per_cm3": 7.444, "youngs_modulus_gpa": 105.283, "mean_coordination": 6.2, "mean_bond_length_angstrom": 2.133, "formation_energy_ev_per_atom": -3.127, "static_dielectric_constant": 20.089, "refractive_index": 2.08, "tauc_gap_ev": 4.769, "bulk_modulus_gpa": 81.636, "shear_modulus_gpa": 40.964, "electronic_dielectric_constant": 4.157, "hse06_gap_between_levels_at_gamma_ev": 4.672, "failures": [], "structure_from_the_learned_potential": {"cubic_cell_side_angstrom": 11.342, "positions_angstrom": {"Ba": [[3.812, 8.919, 8.23], [9.97, 4.721, 5.294], [9.112, 7.636, 0.281], [5.737, 10.597, 3.861]], "O": [[9.494, 8.747, 2.51], [11.013, 11.21, 0.112], [5.678, 1.275, 5.795], [7.694, 3.003, 6.611], [0.287, 9.181, 4.324], [1.428, 9.24, 6.624], [4.344, 6.004, 3.997], [6.85, 9.481, 1.671], [0.684, 0.302, 5.296], [1.302, 9.689, 1.534], [3.622, 4.992, 7.595], [8.444, 5.964, 7.127], [9.507, 4.156, 1.913], [4.711, 2.354, 8.43], [2.132, 6.92, 2.633], [7.619, 9.03, 5.039], [6.66, 4.777, 1.74], [0.152, 6.635, 6.762], [10.846, 0.345, 2.726], [2.136, 0.209, 3.211], [10.986, 7.701, 9.633], [0.313, 2.716, 4.462], [2.235, 7.788, 11.265], [7.491, 4.346, 4.256], [0.978, 3.899, 6.982], [5.703, 10.862, 7.774], [2.923, 1.968, 6.339], [9.817, 3.762, 8.057], [0.253, 10.109, 8.797], [3.207, 3.418, 10.248], [0.629, 2.291, 1.465], [10.238, 1.48, 9.092], [4.32, 5.893, 10.234], [8.328, 0.077, 7.765], [3.794, 4.835, 1.497], [3.009, 3.324, 3.76], [11.038, 3.542, 10.669], [9.794, 8.716, 6.937], [4.119, 9.771, 1.151], [6.188, 4.893, 8.311], [5.839, 9.391, 10.102], [8.911, 9.838, 9.923], [8.535, 5.601, 10.038], [0.201, 5.795, 0.335], [3.072, 9.21, 3.663], [7.227, 0.414, 10.157], [6.561, 7.045, 0.114], [5.029, 4.041, 5.694], [1.48, 1.974, 9.034], [2.302, 0.708, 0.148], [4.891, 1.401, 11.003], [2.137, 5.105, 5.245], [3.192, 7.073, 6.377], [6.104, 6.956, 6.095], [0.96, 4.69, 2.624], [4.524, 7.327, 1.412], [1.852, 7.327, 8.498], [10.025, 1.755, 6.279], [9.04, 2.288, 3.702], [3.519, 10.773, 5.96], [3.377, 0.137, 8.728], [7.729, 2.806, 9.208], [6.394, 2.221, 3.408], [9.333, 10.865, 4.721], [7.364, 8.605, 7.955], [5.834, 3.958, 10.749], [9.316, 7.214, 4.938], [7.541, 2.247, 0.972], [1.194, 5.067, 9.104]], "Ta": [[7.968, 7.742, 6.35], [5.645, 8.776, 0.571], [4.29, 0.85, 7.107], [10.345, 1.065, 4.383], [7.101, 10.266, 8.88], [2.745, 8.552, 1.87], [0.224, 3.307, 8.925], [0.113, 8.449, 7.691], [6.427, 2.972, 5.188], [4.59, 5.943, 5.814], [1.771, 5.776, 7.172], [9.721, 8.997, 4.236], [7.76, 3.4, 2.55], [2.806, 5.18, 3.024], [5.35, 5.621, 0.571], [8.07, 4.76, 8.57], [4.532, 4.31, 9.155], [1.834, 10.245, 4.895], [3.173, 1.501, 10.083], [1.086, 6.726, 10.31], [8.869, 1.839, 7.677], [1.093, 0.302, 1.671], [11.246, 3.975, 1.242], [1.913, 3.113, 5.262], [10.354, 11.02, 9.809], [6.623, 2.086, 10.719]]}}, "structure_relaxed_by_dft": {"cubic_cell_side_angstrom": 11.235, "positions_angstrom": {"Ba": [[4.016, 8.79, 7.805], [10.067, 4.915, 4.87], [8.958, 7.334, 0.21], [5.811, 10.751, 3.582]], "O": [[9.531, 8.496, 2.434], [10.857, 11.174, 0.035], [5.884, 1.288, 5.627], [7.875, 3.038, 6.43], [11.018, 10.098, 4.517], [1.32, 9.155, 6.528], [4.279, 5.729, 4.022], [6.875, 9.218, 1.567], [1.374, 0.802, 5.776], [1.147, 9.566, 1.668], [3.624, 4.835, 7.447], [8.343, 5.846, 6.84], [9.459, 4.152, 1.832], [4.966, 2.309, 8.619], [2.081, 6.793, 2.746], [7.532, 9.009, 5.089], [6.577, 5.066, 1.602], [0.146, 6.504, 6.771], [10.543, 0.714, 2.412], [1.849, 0.264, 3.27], [11.198, 7.413, 9.664], [0.05, 2.517, 4.438], [2.363, 7.915, 0.038], [7.444, 4.566, 4.063], [0.986, 3.629, 6.916], [5.917, 10.923, 7.759], [3.323, 2.244, 6.429], [9.795, 3.592, 7.844], [0.224, 9.955, 8.8], [3.12, 3.25, 10.14], [0.963, 2.326, 1.263], [10.252, 1.469, 8.928], [3.745, 5.778, 10.176], [8.516, 11.187, 8.126], [3.663, 4.698, 1.578], [2.814, 3.073, 3.778], [10.784, 3.567, 10.52], [9.629, 8.448, 7.33], [4.12, 9.699, 1.579], [6.065, 4.941, 8.212], [5.533, 9.503, 10.084], [8.769, 9.531, 10.017], [8.488, 5.444, 9.733], [0.83, 5.5, 0.334], [2.736, 9.14, 3.875], [7.218, 0.388, 10.306], [6.176, 7.027, 11.05], [5.267, 3.954, 5.699], [1.46, 1.802, 9.042], [2.315, 0.368, 0.126], [4.806, 1.34, 11.057], [1.879, 4.878, 5.152], [3.138, 6.842, 6.187], [6.035, 7.016, 6.068], [0.773, 4.613, 2.765], [4.4, 7.242, 1.517], [2.036, 7.223, 8.363], [9.771, 1.084, 6.078], [8.625, 2.424, 3.783], [3.683, 10.75, 5.88], [3.494, 0.122, 8.556], [7.607, 2.679, 8.942], [6.234, 2.461, 3.13], [8.536, 10.942, 3.907], [7.126, 8.468, 8.013], [5.658, 4.047, 10.633], [9.403, 7.449, 5.011], [7.433, 2.526, 0.747], [1.271, 4.924, 8.921]], "Ta": [[7.958, 7.716, 6.421], [5.469, 8.707, 0.603], [4.483, 0.875, 6.953], [9.869, 1.1, 4.101], [7.055, 10.108, 9.021], [2.626, 8.467, 2.054], [0.263, 3.203, 8.839], [0.171, 8.225, 7.828], [6.626, 2.988, 4.956], [4.678, 5.791, 5.827], [1.768, 5.578, 7.014], [9.369, 9.14, 4.073], [7.606, 3.659, 2.305], [2.66, 4.97, 3.166], [5.043, 5.617, 0.552], [7.944, 4.622, 8.269], [4.411, 4.171, 9.074], [1.72, 10.354, 5.02], [3.138, 1.311, 10.001], [1.629, 6.574, 10.24], [8.886, 1.752, 7.549], [1.0, 0.293, 1.587], [0.025, 3.907, 1.156], [1.76, 2.676, 5.302], [10.113, 10.856, 9.664], [6.44, 2.065, 10.467]]}}, "run_times": ["melt and quench on the learned potential PET-MAD-S 1.6 (with VASP's single points, to correct its pressure), 6 runs (99 atoms): 5,496 to 9,424 s each on 4 vCPUs (AMD EPYC, Intel Xeon).", "r²SCAN+rVV10 relaxation in VASP, 6 runs (99 atoms): 428 to 3,163 s each on 16 vCPUs (AMD EPYC, Intel Xeon).", "r²SCAN response to a field in VASP, 4 runs (99 atoms): 1,337 to 3,276 s each on 16 vCPUs (AMD EPYC, Intel Xeon).", "r²SCAN+rVV10 force constants in VASP, 4 runs (99 atoms): 752 to 1,174 s each on 16 vCPUs (AMD EPYC, Intel Xeon).", "r²SCAN+rVV10 elastic constants in VASP, 6 runs (99 atoms): 897 to 1,565 s each on 16 vCPUs (AMD EPYC, Intel Xeon).", "HSE06 levels in VASP, 4 runs (99 atoms): 279 to 482 s each on 16 vCPUs (AMD EPYC, Intel Xeon).", "r²SCAN optical spectrum in VASP, 4 runs (99 atoms): 706 to 1,098 s each on 16 vCPUs (AMD EPYC)."]}